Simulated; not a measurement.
{"material": "amorphous Si₆₅Al₂₅B₁₀ oxynitride with 50% N", "family": "silicate glasses and oxynitrides", "design": {"base": "Si", "second": "B", "second_percent": 10, "third": "Al", "third_percent": 25, "fourth": null, "fourth_percent": 0, "nitrogen": 50}, "nominal_atomic_percent": {"Al": 10.16, "B": 4.07, "N": 29.67, "O": 29.67, "Si": 26.42}, "method": "One cell of this glass, which learned potentials quenched from the melt and DFT then relaxed. One cell's values scatter about the glass's. Springs kept the hot anions from pairing. So fast a quench leaves more disorder than a real glass has, and the composition may really crystallise or unmix. VASP then calculated the cells in r²SCAN+rVV10 at one k-point, without spin. A cell counts as relaxed if no force is over 0.15 eV/Å. A learned potential proposes how the ions follow a strain or a field, and directions in which it slides are pinned. That can leave one cell's modulus a fifth too high. The moduli are Voigt's averages, an upper bound. Neighbours are counted within 1.32 times the cation's usual distance to its three nearest anions, and their means are over the cations. The mean bond length averages each kind of bond's median. The formation energy is from the elements' crystals and molecules, whose runs had their own cutoff and k-meshes, with no correction. The electrons' responses are plain r²SCAN's. The spectrum is of independent electrons on a finer mesh, with the empty bands raised by HSE06's shift. Tauc's line is fitted where α is 30,000 to 200,000 per cm, and no gap is given where it ends well below the cells' lowest transitions. The index is at 633 nm, from ε∞ in a finite field, with that spectrum's dispersion.", "check_against_measurements": {"summary": "Against measurements on dense films and bulk glasses of oxides and oxynitrides, this method's mean error, and its root-mean-square error in a change, were: density 1% low and 5% (45 cases); Young's modulus 18% low and 21% (29 cases); index 1% high and 3% (34 cases); dielectric constant κ 3% low and 37% (76 cases); Tauc gap 13% low and 23% (31 cases, and 1 with no value). Over amorphous materials of all sorts, they were 1% high and 2% for 50 bond lengths, and 1% high and 13% for 53 coordination numbers. No formation energy or thermal conductivity was compared.", "properties": {"density": {"bar": "met", "least_change_taken_as_resolved": "12%"}, "Young's modulus": {"bar": "missed, with an error in a change of 21% (23% among films), against a bar of 11% and 64% for predicting no change", "least_change_taken_as_resolved": "26%"}, "refractive index": {"bar": "missed, with an error in a change of 4.1% among films, against a bar of 3.5% and 19% for predicting no change", "least_change_taken_as_resolved": "7%"}, "dielectric constant κ": {"bar": "missed, with an error in a change of 37% (45% among films), against a bar of 15% and 90% for predicting no change", "least_change_taken_as_resolved": "57%"}, "Tauc gap": {"bar": "missed, with an error in a change of 23%, against a bar of 9% and 39% for predicting no change", "least_change_taken_as_resolved": "26%"}, "mean bond length": {"bar": "missed, with an error in a change of 2.7% among films, against a bar of 2% and 22% for predicting no change", "least_change_taken_as_resolved": "4%"}, "mean coordination number": {"bar": "missed, with an error in a change of 13% (15% among films), against a bar of 10% and 69% for predicting no change", "least_change_taken_as_resolved": "17%"}}}, "caution": "Some of these results are doubtful; see the notes after them.", "atoms_in_the_cell": {"Al": 10, "B": 4, "N": 30, "O": 30, "Si": 27}, "density_g_per_cm3": 2.89, "youngs_modulus_gpa": 162.318, "mean_coordination": 4.0, "mean_bond_length_angstrom": 1.723, "formation_energy_ev_per_atom": -1.938, "bulk_modulus_gpa": 107.699, "shear_modulus_gpa": 64.989, "failures": [], "structure_from_the_learned_potential": {"cubic_cell_side_angstrom": 10.444, "positions_angstrom": {"Al": [[7.987, 4.171, 3.899], [0.374, 8.624, 1.905], [1.45, 3.683, 2.057], [10.074, 3.026, 6.453], [5.467, 2.296, 8.906], [2.115, 9.25, 3.936], [4.044, 5.923, 5.93], [1.039, 0.949, 0.418], [2.831, 6.495, 3.11], [7.667, 8.378, 2.004]], "B": [[2.751, 1.658, 3.22], [3.9, 4.952, 1.178], [3.127, 1.558, 7.773], [4.977, 7.869, 4.788]], "N": [[0.252, 9.124, 3.852], [9.344, 7.362, 2.296], [8.684, 7.766, 9.117], [3.409, 8.487, 8.052], [2.258, 3.005, 3.55], [8.611, 2.372, 7.48], [10.127, 5.876, 0.089], [4.507, 6.779, 3.861], [3.933, 4.602, 10.224], [8.024, 9.07, 3.688], [5.24, 5.061, 1.644], [7.227, 0.481, 5.505], [8.427, 4.369, 1.96], [1.468, 4.058, 9.027], [2.95, 5.874, 7.533], [5.096, 7.415, 6.141], [1.907, 0.587, 3.594], [2.613, 10.328, 0.443], [0.03, 1.039, 9.235], [1.98, 5.648, 4.59], [8.168, 1.718, 0.276], [9.746, 6.84, 5.115], [9.57, 4.401, 5.151], [10.256, 5.114, 7.6], [2.207, 8.103, 2.375], [7.473, 9.499, 0.582], [3.651, 2.214, 8.907], [6.36, 8.283, 8.482], [4.141, 4.126, 5.425], [5.88, 2.406, 7.134]], "O": [[7.921, 0.135, 8.632], [6.483, 7.198, 1.965], [9.272, 3.584, 9.806], [5.042, 10.066, 6.861], [3.128, 7.382, 10.357], [6.88, 5.488, 3.969], [9.377, 1.118, 3.934], [3.856, 1.448, 2.395], [7.79, 6.077, 7.125], [2.646, 9.008, 5.549], [0.357, 8.601, 0.181], [0.39, 1.442, 6.458], [1.543, 3.769, 6.249], [6.293, 3.388, 9.914], [0.094, 0.065, 1.737], [5.201, 9.19, 4.399], [2.323, 0.409, 7.872], [7.089, 0.87, 2.631], [2.158, 2.667, 0.671], [0.31, 5.205, 2.736], [4.892, 1.409, 4.822], [1.069, 7.148, 8.712], [6.557, 5.859, 9.557], [0.674, 9.369, 7.32], [2.726, 5.15, 1.885], [3.282, 1.92, 6.516], [4.521, 9.269, 1.49], [10.428, 2.69, 1.559], [7.419, 2.981, 5.002], [5.498, 0.984, 0.382]], "Si": [[9.479, 5.735, 1.696], [4.105, 0.404, 1.164], [10.25, 7.432, 9.722], [8.96, 3.082, 0.934], [7.361, 2.059, 6.343], [4.671, 2.601, 5.949], [3.063, 8.695, 0.934], [2.304, 9.298, 7.068], [0.268, 5.546, 4.397], [7.925, 0.296, 3.961], [8.804, 1.521, 9.033], [2.833, 3.384, 9.799], [0.245, 0.353, 3.372], [2.542, 3.992, 4.855], [9.177, 5.723, 6.357], [0.6, 0.525, 7.739], [1.608, 4.846, 7.515], [5.834, 6.102, 2.908], [5.683, 4.768, 10.4], [7.623, 9.154, 9.369], [7.069, 0.648, 1.003], [7.328, 6.847, 8.521], [5.042, 8.53, 7.438], [10.341, 4.672, 9.316], [2.709, 7.121, 8.766], [9.36, 8.09, 3.994], [5.58, 0.031, 5.369]]}}, "structure_relaxed_by_dft": {"cubic_cell_side_angstrom": 10.424, "positions_angstrom": {"Al": [[7.96, 4.161, 3.899], [0.375, 8.63, 1.901], [1.446, 3.682, 2.053], [10.083, 2.998, 6.413], [5.462, 2.217, 8.966], [2.126, 9.232, 3.93], [4.08, 5.903, 5.936], [1.053, 0.958, 0.403], [2.821, 6.482, 3.105], [7.651, 8.366, 2.003]], "B": [[2.771, 1.657, 3.22], [3.879, 4.942, 1.174], [3.121, 1.541, 7.765], [4.972, 7.853, 4.785]], "N": [[0.259, 9.119, 3.841], [9.325, 7.353, 2.298], [8.675, 7.752, 9.096], [3.412, 8.458, 8.047], [2.267, 3.003, 3.542], [8.616, 2.38, 7.456], [10.099, 5.866, 0.091], [4.492, 6.755, 3.866], [3.919, 4.588, 10.203], [8.006, 9.07, 3.68], [5.219, 5.052, 1.648], [7.206, 0.489, 5.493], [8.382, 4.369, 1.962], [1.459, 4.039, 8.998], [2.96, 5.853, 7.516], [5.111, 7.405, 6.135], [1.926, 0.59, 3.603], [2.615, 10.306, 0.426], [0.043, 1.046, 9.204], [1.964, 5.632, 4.575], [8.162, 1.72, 0.274], [9.717, 6.829, 5.096], [9.547, 4.387, 5.14], [10.237, 5.128, 7.584], [2.208, 8.096, 2.368], [7.473, 9.484, 0.581], [3.635, 2.175, 8.912], [6.36, 8.28, 8.457], [4.143, 4.123, 5.423], [5.862, 2.37, 7.163]], "O": [[7.898, 0.157, 8.62], [6.474, 7.185, 1.968], [9.25, 3.575, 9.781], [5.017, 10.058, 6.853], [3.147, 7.358, 10.348], [6.875, 5.496, 3.973], [9.356, 1.133, 3.911], [3.87, 1.454, 2.365], [7.763, 6.051, 7.113], [2.636, 8.943, 5.54], [0.359, 8.588, 0.184], [0.396, 1.404, 6.413], [1.516, 3.761, 6.232], [6.292, 3.379, 9.906], [0.116, 0.09, 1.73], [5.173, 9.183, 4.391], [2.319, 0.378, 7.841], [7.055, 0.882, 2.616], [2.139, 2.655, 0.671], [0.292, 5.194, 2.727], [4.856, 1.415, 4.818], [1.087, 7.121, 8.711], [6.529, 5.861, 9.544], [0.659, 9.319, 7.305], [2.698, 5.145, 1.875], [3.258, 1.939, 6.515], [4.534, 9.264, 1.477], [10.401, 2.71, 1.568], [7.371, 2.985, 5.003], [5.498, 0.983, 0.307]], "Si": [[9.442, 5.729, 1.693], [4.101, 0.412, 1.132], [10.238, 7.417, 9.703], [8.933, 3.086, 0.94], [7.34, 2.061, 6.35], [4.667, 2.601, 5.965], [3.069, 8.679, 0.932], [2.296, 9.246, 7.06], [0.261, 5.532, 4.385], [7.899, 0.313, 3.948], [8.801, 1.546, 9.013], [2.823, 3.364, 9.773], [0.261, 0.372, 3.371], [2.543, 3.985, 4.85], [9.154, 5.714, 6.34], [0.594, 0.502, 7.712], [1.602, 4.845, 7.498], [5.816, 6.089, 2.908], [5.667, 4.755, 10.386], [7.617, 9.145, 9.346], [7.067, 0.65, 0.99], [7.312, 6.837, 8.504], [5.034, 8.523, 7.426], [10.318, 4.666, 9.292], [2.727, 7.085, 8.755], [9.34, 8.094, 3.989], [5.559, 0.042, 5.361]]}}, "notes_on_the_results": {"known_limit": "Over the 6 cells of amorphous Si₆₅Al₂₅B₁₀ oxynitride with 50% N, 4 of the 24 B atoms have only two neighbours. The learned potential's fast quench often leaves such atoms, so boron's coordination here, and the properties that depend on it, needn't be a real glass's."}, "run_times": ["melt and quench on the learned potential PET-MAD-S 1.6 (with VASP's single points, to correct its pressure), 6 runs (98 to 101 atoms): 4,175 to 7,965 s each on 4 vCPUs (AMD EPYC).", "r²SCAN+rVV10 relaxation in VASP, 6 runs (98 to 101 atoms): 170 to 438 s each on 16 vCPUs (AMD EPYC, Intel Xeon).", "r²SCAN response to a field in VASP, 4 runs (98 to 101 atoms): 603 to 1,260 s each on 16 vCPUs (AMD EPYC, Intel Xeon).", "r²SCAN+rVV10 force constants in VASP, 4 runs (98 to 101 atoms): 362 to 606 s each on 16 vCPUs (AMD EPYC, Intel Xeon).", "r²SCAN+rVV10 elastic constants in VASP, 6 runs (98 to 101 atoms): 465 to 1,484 s each on 16 vCPUs (AMD EPYC, Intel Xeon).", "HSE06 levels in VASP, 4 runs (98 to 101 atoms): 53 to 121 s each on 16 vCPUs (AMD EPYC).", "r²SCAN optical spectrum in VASP, 4 runs (98 to 101 atoms): 380 to 701 s each on 16 vCPUs (AMD EPYC, Intel Xeon)."]}